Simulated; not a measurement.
{"formula": "SrAg2Au4", "space_group": "I4/mmm", "property": "orbital make-up of the electronic states", "method": {"name": "r²SCAN, with Löwdin's projections of the states", "program": "our DFT code", "known_error": "In our tests on 61 crystals, our DFT code and VASP agreed within 0.05 eV on a centre and 1 point on a share nine times in ten, but another choice of orbitals often changes a share by 10 to 60% of itself, and typically moves a centre by 0.1 eV, or by 0.3 for an early metal's d and 0.7 for a metal's p."}, "notes": ["Our DFT code projects the states on free atoms' orbitals, made orthogonal by Löwdin's method, and our own script averages over energy, so counts and shares are approximate.", "A shell's centre is the mean energy of the middle 80% of its filled states, over all its element's atoms, and its marks are the means around their 10% and 90% points. Its count includes its share of the bonds, so a formally empty shell has one too.", "Energies are from the Fermi level, and states are counted down to −12 eV. A shell may have gaps between its marks, so its centre is a mean and needn't be a level. Weight in a distant band can pull a mark far out, and the centre too.", "Densities of states are of both spins, and are converged to about 5%, except beside narrow peaks and in dips. Those at the Fermi level are averaged over about 0.1 eV, so beside a steep edge they take in its tail.", "The empty d shell of Sr is projected on for the shares, and not for the counts.", "The d shell of Sr is wide enough to take in part of the neighbours' states, so its weight at the Fermi level can be too high.", "These states are calculated without spin–orbit coupling, which would split Au 5d."], "caution": "Some of these results are doubtful; see the notes after them.", "values": {"filled_shells": {"Ag 4d": {"electrons_per_atom": 9.9, "centre_eV": -4.54, "lower_mark_eV": -6.0, "upper_mark_eV": -3.0}, "Au 5d": {"electrons_per_atom": 9.8, "centre_eV": -4.28, "lower_mark_eV": -5.8, "upper_mark_eV": -2.7}}, "states_at_the_fermi_level_per_eV_per_atom": 0.33, "mean_states_per_eV_per_atom_in_ranges_from_the_fermi_level": {"−1.5 to 0 eV": 0.24, "−0.3 to 0 eV": 0.32, "0 to 0.3 eV": 0.32, "0 to 1.5 eV": 0.34}, "shares_at_the_fermi_level_percent": {"Sr 4d": 16, "Au 5d": 11, "Ag 4d": 7, "the rest": 66}, "states_at_the_fermi_level_per_eV_per_atom_of_its_element": {"Sr 4d": 0.36, "Ag 4d": 0.08, "Au 5d": 0.064}}, "structure": {"cell": {"a": 7.246, "c": 5.417}, "sites": [["Sr", "2a", 0, 0, 0], ["Ag", "4d", 0, 0.5, 0.25], ["Au", "8h", 0.3049, 0.3049, 0]], "relaxed_in": "r²SCAN", "starting_structure": "a calculated one from the Alexandria database"}, "ground_state": {"method": "r²SCAN", "program": "our DFT code", "energy_above_hull_meV_per_atom": 4, "magnetic_order": "none"}, "notes_on_the_results": {"notes": ["Within 1.5 eV of the Fermi level the density of states, per eV and atom and averaged over about 0.1 eV, is highest (0.41) at +1.30 eV. Within 1.5 eV of the Fermi level it is lowest (0.19) at −1.00 eV.", "The rest of the states lies in shells that aren't named, such as most elements' outer s, or in no orbital, as between the atoms. At the Fermi level it is so large that the named shells are a poor description. Most metals' empty p shells aren't projected on, so their neighbours' counts and shares take in part of that weight."]}, "run_times": {"this_property": ["Our DFT code, r²SCAN single point with density of states, 2 runs (7 atoms, 8×8×8 k-mesh, 15×15×15 k-mesh for the density of states): 16 to 18 s each on 16 vCPUs (AMD EPYC).", "Of these, the runs added for the analysis of the shells (methods run: r²SCAN) used 4.3 vCPU-minutes.", "Of these, the runs added for the analysis of the Fermi level (methods run: r²SCAN) used 4.8 vCPU-minutes.", "A calculation may also rest on runs that weren't added for it."]}}